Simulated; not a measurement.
{"formula": "V3S", "space_group": "P4_2/nbc", "property": "lattice thermal conductivity", "of": {"temperature_K": 300}, "method": {"name": "the phonons' Boltzmann equation by relaxation times, with three-phonon and isotope scattering but none by electrons, and wave-like tunnelling between branches, on forces from r²SCAN", "program": "The DFT code and phono3py 4.13, with our own scripts for the force constants", "known_error": "In our tests near 300 K, some in PBEsol, crystals that were too anharmonic for this method or had imaginary modes came out at 0.3 to 4 times the measured value."}, "notes": ["In r²SCAN the crystal has no gap, or one of under 0.1 eV. Heat that electrons carry, which is most of a good metal's, is left out, and so is their scattering of phonons. In our test, InAs, InSb and black phosphorus, whose calculated gaps are under 0.1 eV, came within 13% of their measured conductivities. Cu, TiC and θ-TaN came within 15% of the lattice's part in published calculations that have that scattering, but W was 4 times as high. Al was about 2 to 3.5 times as high as published even without it. TiN, HfN, TaC and NbC, which were checked for their high values, were 4 to 9 times as high as published lattice parts.", "The supercells' electrons are smeared by 0.2 eV, which weakens any anomaly that comes from the Fermi surface."], "caution": "Some of these results are doubtful; see the notes after them.", "values": {"conductivity_W_per_m_K": null}, "structure": {"origin_choice": 2, "cell": {"a": 9.277, "c": 4.624}, "sites": [["V", "8h", 0.6026, 0.25, 0], ["V", "8j", 0.0471, 0.0471, 0.25], ["V", "8j", 0.6603, 0.6603, 0.25], ["S", "8i", 0.541, 0.25, 0.5]], "relaxed_in": "r²SCAN", "starting_structure": "a calculated one from the Materials Project"}, "ground_state": {"method": "r²SCAN", "program": "dft", "energy_above_hull_meV_per_atom": 32, "magnetic_order": "none"}, "notes_on_the_results": {"notes": ["The conductivity isn't settled, since the fitted force constants give imaginary phonons, among them one of 16i cm⁻¹ at Γ, with 64% of its kinetic energy on V and 36% on S, so the crystal may be unstable at 0 K in this method, though the error from the fit or the k-points can be as large in a soft mode.", "With the imaginary modes simply left out, phono3py gives 10.0 W/(m K) at 300 K, as a mean over directions, with principal values from 8.9 to 12. That is by relaxation times and tunnelling, and without four-phonon scattering. It may be far off, and counts as no value. In our test in DFT, five real crystals with modes of up to 110i cm⁻¹ came out at 0.3 to 1.9 times their measured conductivities.", "A separate calculation of its harmonic spectrum, by frozen waves, found no imaginary mode at its own wavevectors."]}, "run_times": {"this_property": ["Drawing of randomly displaced supercells: 3 s on 4 vCPUs (AMD EPYC).", "r²SCAN single point, 50 runs: from 69 s (96 atoms, 18 k-points) to 5.4 min (160 atoms, 32 k-points) on 16 vCPUs, summing to 2.2 h.", "phono3py, harmonic phonons, after a fit of force constants to given forces (32 atoms, 225 q-points): 48 s on 16 vCPUs (Intel Xeon).", "phono3py, phonon Boltzmann transport by relaxation times with three-phonon scattering, after a fit of force constants to given forces (32 atoms, 225 q-points): 2.4 min on 16 vCPUs (Intel Xeon).", "Together these used 36 vCPU-hours."]}}